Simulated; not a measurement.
{"formula": "V13Mo2", "space_group": "P-1", "property": "magnetic moments under pressure", "method": {"name": "r²SCAN, from cells of slightly less and more volume with the shape and atoms relaxed, at 0 K", "program": "dft", "known_error": "In our tests of r²SCAN on three strongly magnetic metals, the net moment's fall with pressure was within 12% of the measured one in two of them, but three times too small in YFe₂, and in 29 crystals whose d ln m/d ln V was 1 or more, another meta-GGA found no magnetic order in half, and typically differed by a factor of two in the rest."}, "notes": ["The remaining notes are on the crystal's structure and ground state.", "r²SCAN can give a metal moments that are too large, or that the real one lacks, and can choose the wrong order."], "caution": "The crystal's structure or ground state is in some doubt; see the notes after the results.", "structure": {"cell": {"a": 4.984, "b": 6.786, "c": 6.78, "alpha": 65.67, "beta": 81.35, "gamma": 81.68}, "sites": [["V", "1a", 0, 0, 0], ["V", "2i", 0.0674, 0.7367, 0.3999], ["V", "2i", 0.2025, 0.1993, 0.2003], ["V", "2i", 0.2668, 0.941, 0.5988], ["V", "2i", 0.3262, 0.6673, 0.9963], ["V", "2i", 0.4083, 0.3975, 0.397], ["V", "2i", 0.4723, 0.1347, 0.8016], ["Mo", "2i", 0.1344, 0.4656, 0.7951]], "relaxed_in": "r²SCAN", "starting_structure": "a guess, made by putting other elements into another crystal's structure, and relaxing or resizing it with learned potentials"}, "values": {"log_moment_slope_with_log_volume": 7.59, "hydrostatic_bulk_modulus_GPa": 166}, "ground_state": {"method": "r²SCAN", "program": "dft", "energy_above_hull_meV_per_atom": 5, "magnetic_order": "ferrimagnetic", "kind_of_order_is_decided_in_this_method": false}, "notes_on_the_results": {"notes": ["With 2% less and more volume (steps of 0.02 in ln V), and the shape and atoms relaxed, in the same magnetic order, the pressure changes by +3.42 and −3.20 GPa, which is a bulk modulus of 166 GPa. Each 1% of volume changes a by 0.34%, b by 0.32% and c by 0.34%, and the angles too.", "The integral of the spin density's size, which is 0.63 μB per atom, changes by −16.28% when squeezed and by +14.09% when stretched, so d ln m/d ln V is 7.59. The net moment changes by −0.046 and −0.037 μB per formula unit.", "The remaining notes are on the crystal's structure and ground state.", "The magnetic order is undecided, since the lowest states are too close to rank with confidence."]}, "run_times": {"this_property": ["r²SCAN relaxation in a fixed cell, 11 runs (15 atoms, 480 k-points, spin-polarised): from 57 s (2 steps) to 6.2 min (4 steps) on 16 vCPUs, summing to 33 min."]}}